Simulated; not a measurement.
{"title": "COF₂ breaking the last Si–O back bond of (*O)SiF₃, on α-cristobalite SiO₂(101) with 4.9 F per nm² (after 2 HF)", "sort": "cleavage of the last back bond", "process": "chemical etching, by neutral molecules or atoms in a vacuum, with no ions, light or solvent", "equation": "(*O)SiF₃ + COF₂(g) → *OCOF + SiF₄(g)", "notation": "A star marks an atom that is bound to the rest of the solid, a dot a dangling bond, and (g) one molecule or atom in the gas.", "surface": "α-cristobalite SiO₂(101) with 4.9 F per nm². The surface had already been through (*O)₃SiF + HF(g) → (*O)₂SiF₂ + *OH. Then came (*O)₂SiF₂ + HF(g) → (*O)SiF₃ + *OH. Each earlier step gave the lowest such product that a search found, whatever its barrier.", "molecules": ["COF₂, carbonyl fluoride"], "series": [{"series": "A molecule breaks one of a surface atom's bonds (the proton's relay: none; the surface: α-cristobalite SiO₂(101) with 4.9 F per nm²; the site: 1; the bond: to *O (a back bond); the atom's end groups: F₃; the atom's bonds to the solid: 1; the earlier steps: 2 × HF)", "what_changes": "the etchant", "here": "COF₂"}, {"series": "A molecule breaks one of a surface atom's bonds (the etchant: COF₂; the proton's relay: none; the atom's end groups: F₃; the atom's bonds to the solid: 1; the earlier steps: 2 × HF; the kind of bond: one to the solid)", "what_changes": "the surface and its site", "here": "α-cristobalite SiO₂(101) with 4.9 F per nm²; site 1; (*O)SiF₃; bond to *O (a back bond)"}, {"series": "A molecule breaks one of a surface atom's bonds (the etchant: COF₂; the proton's relay: none; the surface: α-cristobalite SiO₂(101) with 4.9 F per nm²; the site: 1; the atom's end groups at first: F; the kind of bond: one to the solid; the earlier steps' gas: HF)", "what_changes": "the number of earlier steps on that atom", "here": "2, (*O)SiF₃, bond to *O (a back bond)"}], "method": {"slab": "The slab was cut from the bulk crystal, with two sheets of tetrahedra. Its lowest layers are held at the bulk's places, and their cut bonds are capped with H. Its top was annealed with the learned potential PET-MAD-S 1.6, and r²SCAN+rVV10 then chose among several forms. For this record DFT relaxed all but the 40 held atoms of the slab's 108 (Si₃₂H₁₀O₅₆F₁₀), in a periodic cell of 12.86 by 12.86 Å at 99° (1.63 nm²) that is 25 Å high. The cell's sides and the held atoms' places were set beforehand, with our DFT code, another plane-wave PAW code.", "dft": "Plane-wave PAW DFT in VASP 6.6.1, with a cutoff of 500 eV, the Γ point alone, Gaussian smearing of 0.01 eV and a dipole correction. Each gas is one molecule in a box, at the same cutoff. The PAW datasets are VASP's C_GW_new, F_GW_new, H_GW, O_GW_new and Si, whose projectors are applied in real space on slabs. Structures were converged on r²SCAN+rVV10's own forces, to 0.03 eV/Å unless a doubt says otherwise, by our optimiser, in which a learned potential only chooses the next point. Each energy is then a single point from a fresh start, with its total moment held at a whole number. Where a closed shell on a slab had orbitals that polarise easily, or a narrow gap, a start with opposed moments was tried too, and a triplet if that won, if the gap was narrow or, in r²SCAN+rVV10, if one atom had filled and empty levels close together. A molecule with a small gap was tried at other total moments. Other methods began from r²SCAN+rVV10's moments, and on a slab kept an open shell's total. The lowest state is given, and that search can miss a lower one. The values in HSE06-D3(BJ), rev-vdW-DF2 and RPBE are such single points on r²SCAN+rVV10's structures, and not those methods' own minima or saddles. RPBE has no dispersion term, so can put a state that dispersion binds, as it does a large adsorbed molecule, far too high. Short launches in RPBE start each run, seed its spins, and print the charges of r²SCAN+rVV10's orbitals, which they then hold still. Their energies and forces, of which VASP can warn, aren't used. HSE06's exact exchange is on VASP's coarser grid (PRECFOCK = Fast), which by an estimate puts about 1% of such cases off by 0.02 to 0.05 eV, or over 10% of a small value.", "search": "Paths were searched with the potential PET-MAD (PET-MAD-S 1.6, learned from r²SCAN without spin), with D3(BJ) added. From 1 choice of reacting atoms it relaxed 127 poses with the bonds half made, tried to climb from 21 of them to saddles, and drove the bonds from 10 other starts, and found 13 paths, repeats included. 3 of the lowest paths were then tried in DFT. The record gives one that runs downhill from the gas if there is one, and otherwise the lowest, preferring those without side reactions. Each saddle has a negative curvature in DFT, and was followed down on both sides. A lower path, or another reaction altogether, may exist. Any barrier between the gas and the path's start wasn't searched for in DFT. Beside those counts, a second search from 31 new starts, with another learned potential, offered DFT no further path. The lowest product was also sought by a second search, from new starts.", "clusters": "A value “on a cluster” is the slab's in HSE06-D3(BJ), plus the named method's less HSE06-D3(BJ)'s on CH3F5O2Si2, which is cut from each structure around the reacting atoms, with H on its 3 cut bonds. A gas is its own cluster. Those runs are PySCF's, all-electron and scalar-relativistic (X2C), with density fitting and no counterpoise correction. The functionals are in x2c-TZVPPall with added diffuse functions, and the VV10 and rVV10 terms are evaluated on densities that were converged without them. CCSD(T) is on restricted Hartree–Fock orbitals in x2c-TZVPPall, with a frozen core, and without the empty natural orbitals that MP2 and HSE06 hardly fill. MP2 adds those orbitals and the step to x2c-QZVPPall with diffuse functions, without extrapolating. Whatever the cluster leaves out, such as most of a molecule's binding by dispersion, stays the hybrid's. As a test of the cut, the change from r²SCAN+rVV10 to HSE06-D3(BJ) in the barrier differs by 0.09 eV between cluster and slab, or 5% of that value. In six steps of deposition, ωB97M-V's values on a cluster lay a mean 0.07 eV (6%) from its values on the whole slab in our DFT code, mostly binding more, and 0.19 eV (25%) for one adsorption.", "zero_point_terms": "They are harmonic, from the vibrations of 10 atoms at and around the reacting bonds, with all the others held. DFT's are from central differences of 0.03 Å, which soften the turning of an X–H, so that a free H₂'s or HF's reads up to about 200i cm⁻¹. "}, "known_errors": ["Where 17 saddles from the same search were set against experiments, mostly for small molecules on silicon and metals, r²SCAN+rVV10's energy from the gas was off by 0.38 eV on average (70% of their mean size), and too low in 16. Against seven measured activation energies of eliminations from silanes, halodisilanes and germanes in the gas, r²SCAN+rVV10 with zero-point terms was off by 0.18 eV on average (8%), and missed our mark on the changes between like reactions (0.28 eV off, or about 100% of their mean size). On those molecules ωB97M-V (7%) and CCSD(T) (5%) met our marks. The highest step of one atom's removal didn't predict the measured activation energies of eight whole etches of Si and SiO₂, and missed our mark. Three of those, all by halogens or their atoms, had a stage for which no path to a stable product was found, and the other five were off by 0.8 eV on average (about 80%). These checks, and any counts of repeated searches, are from calculations in our DFT code, another code. The quickest 26 of 28 steps that were searched afresh in both codes had the same sort of outcome, though in one a search found only a part of the path. Their r²SCAN+rVV10 barriers and other energies differed by a mean 0.018 eV (under 2%), and by at most 0.05 eV but for two reaction energies (0.13 and 0.28 eV), whose searches probably found different products. The other 2 weren't compared.", "In a random 44 steps with a whole barrier, a harder search from another seed moved that by a mean 0.04 eV (3%), and lowered no highest saddle by over 0.05 eV, but in two it found only a barrier 0.3 or 0.5 eV (5 or 48%) higher. Of eight with a partial or stray path, it lowered one by 1.05 eV (75% of those barriers' mean). Of 11 with no barrier, it gave a saddle in one. ", "Energies are electronic ones, extrapolated to no smearing, with no zero-point, thermal or entropy terms and no spin–orbit coupling. They hold for this slab and coverage, and the slab's size wasn't varied for this case.", "A surface that earlier steps prepared may not be in its lowest form. "], "reacting_bonds": {"mechanism_searched": "The reacting Si atom gains F, and the O atom from which it parts gains COF.", "site_and_mechanism": "directly", "bonds_to_form": ["Si81–F111", "O85–C109"], "bonds_to_break": ["F111–C109", "Si81–O85"]}, "outcome": "Two saddles were found on the path.", "values": [{"quantity": "barrier", "definition": "The energy of saddle 1 less that of the adsorbed complex. It's the path's largest rise from a minimum to a later saddle. The path itself starts 0.15 eV above the latter, and no barrier between those two was calculated.", "eV": {"r²SCAN+rVV10": 1.98, "CCSD(T) on a cluster": 2.33, "HSE06-D3(BJ)": 2.21, "rev-vdW-DF2": 2.08, "RPBE": 2.8, "ωB97M-V on a cluster": 2.19}, "agreement": "The slab's 3 methods with dispersion span 0.23 eV, or 12% of r²SCAN+rVV10's value.", "zero_point_term_to_add_eV": {"r²SCAN+rVV10": 0.0}}, {"quantity": "saddle's energy from the gas", "definition": "The energy of saddle 1 less that of the reactants apart. It's negative where the saddle lies below the gas's level.", "eV": {"r²SCAN+rVV10": 1.55, "CCSD(T) on a cluster": 1.96, "HSE06-D3(BJ)": 1.84, "rev-vdW-DF2": 1.72, "RPBE": 2.81, "ωB97M-V on a cluster": 1.82}, "agreement": "The slab's 3 methods with dispersion agree on the sign, and span 0.29 eV, or 19% of r²SCAN+rVV10's value. RPBE, without dispersion, has the same sign as r²SCAN+rVV10.", "zero_point_term_to_add_eV": {"r²SCAN+rVV10": 0.03}}, {"quantity": "reverse barrier", "definition": "The energy of saddle 1 less that of the path's end. It's the largest such rise on the way back from the path's end.", "eV": {"r²SCAN+rVV10": 1.97, "CCSD(T) on a cluster": 2.26, "HSE06-D3(BJ)": 2.11, "rev-vdW-DF2": 2.05, "RPBE": 2.8, "ωB97M-V on a cluster": 2.11}, "agreement": "The slab's 3 methods with dispersion span 0.14 eV, or 7% of r²SCAN+rVV10's value.", "zero_point_term_to_add_eV": {"r²SCAN+rVV10": 0.02}}, {"quantity": "adsorption energy", "definition": "The energy of the adsorbed complex less that of the reactants apart. It's negative where the gas binds, before it reacts. Only places near the reacting sites were searched.", "eV": {"r²SCAN+rVV10": -0.43, "CCSD(T) on a cluster": -0.37, "HSE06-D3(BJ)": -0.37, "rev-vdW-DF2": -0.36, "RPBE": 0.01, "ωB97M-V on a cluster": -0.37}, "agreement": "The slab's 3 methods with dispersion agree on the sign, and span 0.07 eV, or 16% of r²SCAN+rVV10's value.", "zero_point_term_to_add_eV": {"r²SCAN+rVV10": 0.03}}, {"quantity": "reaction energy", "definition": "The energy of the products apart less that of the reactants apart. It's negative where the step releases energy. The surface after was relaxed from this path's end, and may not be in its lowest form.", "eV": {"r²SCAN+rVV10": -0.08, "CCSD(T) on a cluster": -0.04, "HSE06-D3(BJ)": -0.01, "rev-vdW-DF2": -0.11, "RPBE": -0.19, "ωB97M-V on a cluster": -0.01}, "agreement": "The slab's 3 methods with dispersion agree on the sign, and span 0.10 eV. RPBE, without dispersion, has the same sign as r²SCAN+rVV10.", "zero_point_term_to_add_eV": {"r²SCAN+rVV10": 0.0}}, {"quantity": "reaction energy to the lowest product found", "definition": "The same equation's energy, to the lowest product of a separate search over sites and conformers, which a learned potential proposed and DFT relaxed. No path to that product was calculated. This case's series take this value. Its route or site: directly. In it O85 is bonded to C109 and Si61; C109 is bonded to O110, F112 and O85.", "eV": {"r²SCAN+rVV10": -0.26, "HSE06-D3(BJ)": -0.16, "rev-vdW-DF2": -0.28, "RPBE": -0.28}, "agreement": "The slab's 3 methods with dispersion agree on the sign, and span 0.12 eV, or 46% of r²SCAN+rVV10's value. RPBE, without dispersion, has the same sign as r²SCAN+rVV10."}, {"quantity": "reaction energy before anything leaves", "definition": "The energy of the path's end less that of the reactants apart.", "eV": {"r²SCAN+rVV10": -0.42, "CCSD(T) on a cluster": -0.3, "HSE06-D3(BJ)": -0.27, "rev-vdW-DF2": -0.33, "RPBE": 0.02, "ωB97M-V on a cluster": -0.29}, "agreement": "The slab's 3 methods with dispersion agree on the sign, and span 0.15 eV, or 36% of r²SCAN+rVV10's value.", "zero_point_term_to_add_eV": {"r²SCAN+rVV10": 0.01}}, {"quantity": "desorption energy of what leaves", "definition": "The energy of the products apart less that of the path's end. It includes the surface's relaxation afterwards, and no barrier to it was searched for. In r²SCAN+rVV10 its surface after the step lies 0.18 eV above the lowest product found, so a better way to the gas may need up to that much less.", "eV": {"r²SCAN+rVV10": 0.33, "CCSD(T) on a cluster": 0.26, "HSE06-D3(BJ)": 0.26, "rev-vdW-DF2": 0.22, "RPBE": -0.2, "ωB97M-V on a cluster": 0.28}, "agreement": "The slab's 3 methods with dispersion agree on the sign, and span 0.11 eV, or 33% of r²SCAN+rVV10's value. RPBE, without dispersion, has the opposite sign to r²SCAN+rVV10.", "zero_point_term_to_add_eV": {"r²SCAN+rVV10": -0.01}}], "rate_constants": {"about": "log₁₀ of rates in s⁻¹ over one saddle at one site, by harmonic transition-state theory. Each takes its method's energies, and r²SCAN+rVV10's quantum vibrations of the atoms that the zero-point terms cover, with those under 50 cm⁻¹ raised to that. The spread is that of the methods with dispersion. It isn't the whole error, since tunnelling, other paths, anharmonic motion and the other atoms' entropy are left out. None is given where a barrier is too low for the theory, or from a molecule that the method binds by under 3kT. They haven't been checked against measurements, and aren't rates of growth or etching.", "tables": [{"of": "From the gas over saddle 1. It's for a free site and an ideal gas at 1 Torr, and holds while adsorbed molecules mostly desorb again. None is given where they would mostly fill the site.", "rates": [{"celsius": 25, "log10_per_second": {"r²SCAN+rVV10": -27.4, "CCSD(T) on a cluster": -34.3, "HSE06-D3(BJ)": -32.3, "rev-vdW-DF2": -30.3, "RPBE": -48.8, "ωB97M-V on a cluster": -32.0}, "spread_in_decades": 6.9}, {"celsius": 250, "log10_per_second": {"r²SCAN+rVV10": -15.9, "CCSD(T) on a cluster": -19.8, "HSE06-D3(BJ)": -18.7, "rev-vdW-DF2": -17.5, "RPBE": -28.0, "ωB97M-V on a cluster": -18.5}, "spread_in_decades": 3.9}, {"celsius": 600, "log10_per_second": {"r²SCAN+rVV10": -9.6, "CCSD(T) on a cluster": -11.9, "HSE06-D3(BJ)": -11.2, "rev-vdW-DF2": -10.5, "RPBE": -16.8, "ωB97M-V on a cluster": -11.1}, "spread_in_decades": 2.3}]}, {"of": "From the adsorbed complex over saddle 1. The molecule can desorb instead, so this doesn't rank gases by how readily they react.", "rates": [{"celsius": 25, "log10_per_second": {"r²SCAN+rVV10": -23.0, "CCSD(T) on a cluster": -28.9, "HSE06-D3(BJ)": -26.9, "rev-vdW-DF2": -24.8, "RPBE": null, "ωB97M-V on a cluster": -26.6}, "spread_in_decades": 5.9}, {"celsius": 250, "log10_per_second": {"r²SCAN+rVV10": -8.9, "CCSD(T) on a cluster": -12.3, "HSE06-D3(BJ)": -11.1, "rev-vdW-DF2": -9.9, "RPBE": null, "ωB97M-V on a cluster": -11.0}, "spread_in_decades": 3.4}, {"celsius": 600, "log10_per_second": {"r²SCAN+rVV10": -1.4, "CCSD(T) on a cluster": -3.4, "HSE06-D3(BJ)": -2.7, "rev-vdW-DF2": -2.0, "RPBE": null, "ωB97M-V on a cluster": -2.6}, "spread_in_decades": 2.0}]}, {"of": "Backwards from the path's end over saddle 1. The molecule can desorb instead, so this doesn't rank gases by how readily they react.", "rates": [{"celsius": 25, "log10_per_second": {"r²SCAN+rVV10": -23.1, "CCSD(T) on a cluster": -28.0, "HSE06-D3(BJ)": -25.5, "rev-vdW-DF2": -24.5, "RPBE": null, "ωB97M-V on a cluster": -25.5}, "spread_in_decades": 4.9}, {"celsius": 250, "log10_per_second": {"r²SCAN+rVV10": -9.0, "CCSD(T) on a cluster": -11.8, "HSE06-D3(BJ)": -10.3, "rev-vdW-DF2": -9.8, "RPBE": null, "ωB97M-V on a cluster": -10.3}, "spread_in_decades": 2.8}, {"celsius": 600, "log10_per_second": {"r²SCAN+rVV10": -1.5, "CCSD(T) on a cluster": -3.1, "HSE06-D3(BJ)": -2.3, "rev-vdW-DF2": null, "RPBE": null, "ωB97M-V on a cluster": -2.3}}]}]}, "notes": ["Where two minima follow each other on the path, the saddle between them wasn't located. They can differ in conformation or in bonding."], "states": {"about": "All of these are r²SCAN+rVV10's, unless a key names another method. An atom's number is its place in the cell, and a bonded neighbour is any atom within about 1.3 times the sum of the covalent radii, which at a saddle can be a mere contact. Energies count from the surface before the step, with any arriving gas far away. An imaginary wavenumber is from DFT's curvature along a direction that the optimiser's model gave, so its size is roughly a lower limit. Stiff vibrations are the harmonic ones above 1300 cm⁻¹, of the atoms around the reacting bonds alone. A slab's gap and edges are those of the whole thin slab at its k-points, surface states and underside included, so they aren't the material's own. Where a molecule has no bound empty level, its LUMO is a state of its box. The dipole is the whole cell's, and is positive where its positive end is on top. Bader's charges are from VASP's smooth valence density, in basins that critic2 found, and in tests lay up to 0.23 e from those of our DFT code (about 6% of Si's, and 10% of H's). ", "in_order": [{"state": "the surface before the step", "is": "a minimum", "lengths_Å": {"Si81–O85": 1.6}, "bonded_neighbours_Å": {"Si81": "F107 1.56, F101 1.57, F105 1.57, O85 1.60", "O85": "Si81 1.60, Si61 1.62"}, "bader_charges_e": {"Si81": 3.28, "O85": -1.62}, "gap_eV": {"r²SCAN+rVV10": 6.9, "HSE06-D3(BJ)": 8.1}, "band_edges_from_the_vacuum_eV": {"r²SCAN+rVV10": {"highest_filled": -9.17, "lowest_empty": -2.26}, "HSE06-D3(BJ)": {"highest_filled": -10.12, "lowest_empty": -2.02}}, "dipole_e_Å": -0.98, "angles_deg": {"Si81–O85–Si61": 142}}, {"state": "the arriving gas", "is": "a molecule of COF₂", "lengths_Å": {"F111–C109": 1.32}, "stiff_vibrations_per_cm": [1967], "bonded_neighbours_Å": {"C109": "O110 1.17, F111 1.32, F112 1.32", "F111": "C109 1.32"}, "bader_charges_e": {"C109": 2.46, "F111": -0.65}, "homo_lumo_gap_eV": {"r²SCAN+rVV10": 7.49, "HSE06-D3(BJ)": 9.05}}, {"state": "the adsorbed complex", "is": "a minimum off the path, the lowest that was found with the gas whole, which may lie at another site", "energy_eV": -0.43, "lengths_Å": {"F111–C109": 1.3, "O110–H108": 1.78, "C109–F102": 2.83}, "stiff_vibrations_per_cm": [1905], "bonded_neighbours_Å": {"F102": "Si82 1.58", "H108": "O78 0.97", "C109": "O110 1.18, F111 1.30, F112 1.30", "O110": "C109 1.18", "F111": "C109 1.30"}, "bader_charges_e": {"F102": -0.84, "H108": 0.72, "C109": 2.48, "O110": -1.19, "F111": -0.63, "sum over the atoms from the gas": 0.02}, "gap_eV": {"r²SCAN+rVV10": 6.35, "HSE06-D3(BJ)": 7.81}, "dipole_e_Å": -0.59}, {"state": "the path's start", "is": "a minimum", "energy_eV": -0.27, "lengths_Å": {"Si81–F111": 3.6, "O85–C109": 3.9, "F111–C109": 1.32, "Si81–O85": 1.61}}, {"state": "saddle 1", "is": "a saddle", "energy_eV": 1.55, "lengths_Å": {"Si81–F111": 2.99, "O85–C109": 1.73, "F111–C109": 1.32, "Si81–O85": 1.85}, "angles_deg": {"C109–F111–Si81": 51, "O85–Si81–F111": 53, "F111–C109–O85": 102, "Si81–O85–C109": 84}, "imaginary_wavenumber_per_cm": 240, "stiff_vibrations_per_cm": [1551], "bonded_neighbours_Å": {"Si81": "F107 1.58, F105 1.59, F101 1.61, O110 1.81, O85 1.85, C109 2.38", "O85": "Si61 1.69, Si81 1.85, C109 1.73", "C109": "O110 1.26, O85 1.73, F112 1.30, F111 1.32, Si81 2.38", "F111": "C109 1.32"}, "bader_charges_e": {"Si81": 3.28, "O85": -1.41, "C109": 2.42, "F111": -0.64}, "gap_eV": {"r²SCAN+rVV10": 6.53, "HSE06-D3(BJ)": 7.86}, "dipole_e_Å": -1.04, "other_bonds_since_the_reactants": "Si81–O110 formed"}, {"state": "intermediate 1", "is": "a minimum", "energy_eV": -0.14, "lengths_Å": {"Si81–F111": 3.21, "O85–C109": 1.37, "F111–C109": 1.36, "Si81–O85": 3.22}, "other_bonds_since_the_reactants": "Si81–O110 formed"}, {"state": "intermediate 2", "is": "a minimum", "energy_eV": -0.11, "lengths_Å": {"Si81–F111": 2.92, "O85–C109": 1.36, "F111–C109": 1.37, "Si81–O85": 3.35}, "other_bonds_since_the_reactants": "Si81–O110 formed"}, {"state": "saddle 2", "is": "a saddle", "energy_eV": 0.76, "lengths_Å": {"Si81–F111": 1.8, "O85–C109": 1.29, "F111–C109": 1.9, "Si81–O85": 3.25}, "angles_deg": {"C109–F111–Si81": 85, "O85–Si81–F111": 50, "F111–C109–O85": 102, "Si81–O85–C109": 44}, "imaginary_wavenumber_per_cm": 213, "stiff_vibrations_per_cm": [1382, 1573], "bonded_neighbours_Å": {"Si81": "F107 1.58, F101 1.59, F105 1.60, F111 1.80, O110 1.78", "O85": "C109 1.29, Si61 1.67", "C109": "O110 1.26, O85 1.29, F112 1.30", "F111": "Si81 1.80"}, "bader_charges_e": {"Si81": 3.29, "O85": -1.39, "C109": 2.46, "F111": -0.76}, "gap_eV": {"r²SCAN+rVV10": 6.22, "HSE06-D3(BJ)": 7.55}, "dipole_e_Å": -1.59, "other_bonds_since_the_reactants": "Si81–O110 formed"}, {"state": "the path's end", "is": "a minimum", "energy_eV": -0.42, "lengths_Å": {"Si81–F111": 1.56, "O85–C109": 1.33, "F111–C109": 3.01, "Si81–O85": 3.89}, "stiff_vibrations_per_cm": [1910], "bonded_neighbours_Å": {"Si81": "F105 1.56, F107 1.56, F111 1.56, F101 1.57", "O85": "C109 1.33, Si61 1.64", "C109": "O110 1.18, O85 1.33, F112 1.34", "F111": "Si81 1.56"}, "bader_charges_e": {"Si81": 3.29, "O85": -1.4, "C109": 2.39, "F111": -0.82}, "gap_eV": {"r²SCAN+rVV10": 6.4, "HSE06-D3(BJ)": 7.72}, "dipole_e_Å": -1.19}, {"state": "the surface after the step", "is": "a minimum", "lengths_Å": {"O85–C109": 1.33}, "stiff_vibrations_per_cm": [1931], "bonded_neighbours_Å": {"O85": "C109 1.33, Si61 1.64", "C109": "O110 1.18, O85 1.33, F112 1.35"}, "bader_charges_e": {"O85": -1.4, "C109": 2.38}, "gap_eV": {"r²SCAN+rVV10": 6.33, "HSE06-D3(BJ)": 7.64}, "band_edges_from_the_vacuum_eV": {"r²SCAN+rVV10": {"highest_filled": -8.83, "lowest_empty": -2.5}, "HSE06-D3(BJ)": {"highest_filled": -9.88, "lowest_empty": -2.24}}, "dipole_e_Å": -1.22}, {"state": "the leaving gas", "is": "a molecule of SiF₄", "lengths_Å": {"Si81–F111": 1.56}, "bonded_neighbours_Å": {"Si81": "F107 1.56, F105 1.56, F101 1.56, F111 1.56", "F111": "Si81 1.56"}, "bader_charges_e": {"Si81": 3.3, "F111": -0.82}, "homo_lumo_gap_eV": {"r²SCAN+rVV10": 10.5, "HSE06-D3(BJ)": 11.51}}]}, "structures": {"about": "Positions in Å of the reacting groups and the atoms that hold them, with the vacuum along +z. The minima and saddles are r²SCAN+rVV10's. The slab is periodic in its plane, so two bonded atoms may be printed a cell apart.", "the path's start": "Si61 7.58 13.95 11.77; Si81 7.07 12.41 14.31; O85 6.76 13.11 12.89; F101 8.52 11.81 14.32; F105 6.04 11.25 14.53; F107 6.99 13.43 15.48; C109 4.18 14.61 15.42; O110 4.13 13.44 15.42; F111 5.02 15.34 14.70; F112 3.45 15.43 16.13", "saddle 1": "Si61 7.66 14.02 11.79; Si81 7.36 12.19 14.57; O85 6.98 13.38 13.20; F101 8.66 11.71 13.74; F105 6.43 10.91 14.48; F107 8.13 12.34 15.94; C109 6.19 14.26 14.46; O110 6.04 13.25 15.19; F111 7.10 15.16 14.80; F112 5.16 14.87 13.95", "saddle 2": "Si61 7.57 14.04 11.77; Si81 7.51 12.02 15.68; O85 6.56 13.18 12.79; F101 8.67 11.32 14.85; F105 6.81 10.70 16.24; F107 7.86 12.70 17.06; C109 6.24 13.37 14.03; O110 6.00 12.41 14.81; F111 7.93 13.56 14.85; F112 5.73 14.54 14.30", "the path's end": "Si61 7.57 13.98 11.77; Si81 8.74 12.16 16.02; O85 6.68 13.11 12.85; F101 8.74 11.72 14.51; F105 7.81 11.23 16.85; F107 10.20 12.07 16.56; C109 6.09 13.33 14.01; O110 5.80 12.52 14.81; F111 8.25 13.64 16.09; F112 5.85 14.64 14.19"}, "run_times": ["search for the lowest product with the learned potential PET-MAD and D3(BJ), 3 runs (106 to 112 atoms): 309 to 512 s each on 16 vCPUs (AMD EPYC).", "relaxations with the learned potential PET-MAD and D3(BJ) (108 atoms): 595 s on 8 vCPUs (AMD EPYC).", "search for the step's paths with the learned potential PET-MAD and D3(BJ) (112 atoms): 4,304 s on 16 vCPUs (AMD EPYC).", "starts for a second search with the learned potential PET-MAD and D3(BJ) (112 atoms): 624 s on 8 vCPUs (AMD EPYC).", "searches for saddles and their ends with a learned potential, and not DFT (112 atoms): 66 s on one shared H100.", "first guesses at the step's saddles with the learned potential PET-MAD and D3(BJ) (112 atoms): 332 s on 16 vCPUs (AMD EPYC).", "relaxations with a learned potential, and not DFT (107 atoms): 41 s on one shared H100.", "checks of the proposed structures with the learned potential PET-MAD and D3(BJ) (112 atoms): 33 s on 8 vCPUs (AMD EPYC).", "single points of a molecule or a capped cluster in HSE06-D3(BJ), ωB97M-V, r²SCAN+rVV10, in a triple-zeta basis, in PySCF, 8 runs (4 to 13 atoms): 21 to 96 s each on 8 vCPUs (AMD EPYC, Intel Xeon).", "CCSD(T) of a molecule or a capped cluster in a triple-zeta basis, with MP2 in a quadruple-zeta one, in PySCF, 4 runs (4 to 9 atoms): 21 to 74 s each on 8 vCPUs (AMD EPYC, Intel Xeon).", "CCSD(T) of a molecule or a capped cluster in a triple-zeta basis, with MP2 in a quadruple-zeta one, in PySCF, 4 runs (13 atoms): 761 to 1,079 s each on 16 vCPUs (AMD EPYC)."]}